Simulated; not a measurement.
{"formula": "Ce5UN6", "space_group": "C2/m", "property": "band gap", "method": {"name": "HSE06, without phonons or spin–orbit coupling", "program": "dft", "known_error": "In our tests HSE06 left no gap in two magnets that are measured to have one of about 1 eV or more."}, "notes": ["The calculation keeps the crystal's symmetry, so it could miss a gap that needs orbitals or charges to order, or atoms to pair.", "The remaining notes are on the crystal's structure and ground state.", "r²SCAN leaves the 4f electron of trivalent Ce at the Fermi level, which can make an insulator a metal. A partly filled 4f shell has several states in r²SCAN, and a calculation can end in one that is up to 0.1 eV per atom above the lowest.", "A partly filled 5f shell has several states in r²SCAN, and a calculation can end in one that is up to 0.1 eV per atom above the lowest, with another gap and another ranking of the magnetic orders. In our tests, r²SCAN's volumes for metals with moments on uranium ran from 4% too small to 7% too large. In our tests against measurement, r²SCAN bound U₂N₃ too strongly, by 0.12 to 0.15 eV per atom, though it had UN's formation energy right.", "DFT can miss strong correlation in the 5f bands of uranium, so the real states at the Fermi level may be quite different.", "r²SCAN can give a metal moments that are too large, or that the real one lacks, and can choose the wrong order."], "caution": "The crystal's structure or ground state is in some doubt; see the notes after the results.", "values": {"band_gap_eV": 0.0, "sizes_of_the_largest_moments_within_atomic_spheres_μB": {"U": 0.92, "Ce": 0.91}}, "structure": {"cell": {"a": 6.183, "b": 10.702, "c": 6.175, "beta": 109.37}, "sites": [["Ce", "2a", 0, 0, 0], ["Ce", "4g", 0, 0.3312, 0], ["Ce", "4h", 0, 0.1664, 0.5], ["U", "2d", 0, 0.5, 0.5], ["N", "4i", 0.2709, 0, 0.7365], ["N", "8j", 0.2301, 0.3465, 0.7296]], "relaxed_in": "r²SCAN", "starting_structure": "a calculated one from the Alexandria database"}, "ground_state": {"method": "r²SCAN", "program": "dft", "energy_above_hull_meV_per_atom": 0, "band_gap_eV": 0.0, "band_gap_with_spin_orbit_eV": 0.0, "magnetic_order": "antiferromagnetic", "kind_of_order_is_decided_in_this_method": false}, "notes_on_the_results": {"notes": ["The remaining notes are on the crystal's structure and ground state.", "The ground state's moments on uranium are the spins alone, without the orbital moments that spin–orbit coupling brings. The real moments on uranium, and their order, may be quite different, and in many such metals they vanish.", "The magnetic order is undecided, since the lowest states are too close to rank with confidence."]}, "run_times": {"this_property": ["HSE06 single point with band energies, 2 runs (24 atoms, 60 k-points, bands at 13 k-points, spin-polarised): 39 to 74 min each on 32 vCPUs (Intel Xeon).", "PBEsol+U single point, 3 runs (24 atoms, 8 k-points, spin-polarised): 65 s to 2.5 min each on 4 vCPUs (Intel Xeon), summing to 4.8 min.", "PBEsol+U search for the lowest filling of the orbitals (24 atoms, 8 k-points, spin-polarised, light settings): 9.3 min on 4 vCPUs (Intel Xeon).", "Together these used 61 vCPU-hours."]}}